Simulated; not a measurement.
{"formula": "IrNb9S20", "space_group": "P-1", "property": "band gap", "method": {"name": "HSE06, without phonons or spin–orbit coupling, but for the values that name the coupling", "program": "dft", "known_error": "In our tests HSE06 closed several narrow gaps, of up to 0.3 eV, and an optical one of 0.75 eV. A zero can also be false where the real crystal has a lower symmetry."}, "notes": ["The calculation keeps the crystal's symmetry, so it could miss a gap that needs orbitals or charges to order, or atoms to pair."], "caution": "The crystal's structure or ground state is in some doubt; see the notes after the results.", "values": {"band_gap_eV": 0.0, "band_gap_with_spin_orbit_eV": 0.0}, "structure": {"cell": {"a": 6.789, "b": 9.057, "c": 10.656, "alpha": 76.78, "beta": 81.26, "gamma": 67.94}, "sites": [["Ir", "1a", 0, 0, 0], ["Nb", "1d", 0.5, 0, 0], ["Nb", "2i", 0.1024, 0.1802, 0.1782], ["Nb", "2i", 0.1919, 0.4101, 0.4133], ["Nb", "2i", 0.292, 0.6018, 0.6054], ["Nb", "2i", 0.428, 0.7893, 0.7776], ["S", "2i", 0.0455, 0.526, 0.7684], ["S", "2i", 0.0466, 0.6941, 0.4275], ["S", "2i", 0.1477, 0.8869, 0.6312], ["S", "2i", 0.162, 0.7233, 0.9699], ["S", "2i", 0.2492, 0.9013, 0.1665], ["S", "2i", 0.2495, 0.0735, 0.8339], ["S", "2i", 0.3359, 0.1147, 0.3706], ["S", "2i", 0.3467, 0.2861, 0.0337], ["S", "2i", 0.4421, 0.4926, 0.2321], ["S", "2i", 0.4531, 0.3142, 0.5724]], "relaxed_in": "r²SCAN+rVV10", "starting_structure": "a calculated one from the Materials Project"}, "ground_state": {"method": "r²SCAN+rVV10", "program": "dft", "energy_above_hull_meV_per_atom": 52, "band_gap_eV": 0.0, "band_gap_with_spin_orbit_eV": 0.0, "magnetic_order": "none", "kind_of_order_is_decided_in_this_method": false}, "notes_on_the_results": {"notes": ["When HSE06 is made self-consistent with spin–orbit coupling, there is still no gap.", "The remaining notes are on the crystal's structure and ground state.", "The magnetic order is undecided, since the lowest states are too close to rank with confidence."]}, "run_times": {"this_property": ["HSE06 single point with band energies (30 atoms, 24 k-points, bands at 10 k-points): 48 s on 32 vCPUs (AMD EPYC).", "HSE06 single point (30 atoms, 24 k-points): 37 s on 32 vCPUs (AMD EPYC).", "r²SCAN+SOC single point with band energies (30 atoms, 60 k-points, with a search for the band edges over many further k-points): 69 s on 16 vCPUs (AMD EPYC).", "HSE06+SOC single point with band energies (30 atoms, 24 k-points, bands at 2 k-points): 18 min on 8 vCPUs (AMD EPYC).", "r²SCAN single point, 2 runs (30 atoms): 5 s (18 k-points) and 40 s (168 k-points) on 16 vCPUs (AMD EPYC).", "r²SCAN single point with band energies (30 atoms, 90 k-points, bands at 247 k-points): 51 s on 16 vCPUs (AMD EPYC).", "Together these used 3.8 vCPU-hours."]}}